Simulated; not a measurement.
{"title": "On α-AlF₃(11-20), one Al atom takes 1 hfac in exchange for the surface's halide", "sort": "ligand exchange", "process": "A model of a step in thermal atomic layer etching. Materials and reagents are varied systematically, so this pair needn't be a known or workable etch.", "surface": "α-AlF₃(11-20). The reacting atom is one of the top Al atoms, chosen for its low coordination. It starts with 5 F as neighbours, of which 1 F is terminal.", "notation": "Each energy is that of its equation's right side less the left, so it's negative where energy is released. What isn't in square brackets is a gas. hfac is hexafluoroacetylacetonate.", "series": [{"series": "On fluorides and fluorinated surfaces, a metal atom takes 1 hfac in exchange for the surface's halide", "what_changes": "the surface", "here": "α-AlF₃(11-20)"}, {"series": "On surfaces of AlF₃, a metal atom takes 1 hfac in exchange for the surface's halide", "what_changes": "the face or the site", "here": "α-AlF₃(11-20)"}, {"series": "On α-AlF₃(11-20), one Al atom takes 1 of an anionic ligand in exchange for the surface's halide", "what_changes": "the ligand", "here": "hfac"}, {"series": "On α-AlF₃(11-20), one Al atom takes one hfac after another", "what_changes": "their number", "here": 1}], "method": {"slab": "The slab was cut from the crystal, at r²SCAN+rVV10's lattice, as a stoichiometric and nonpolar one whose ending the learned potential PET-MAD chose. Both its sides were relaxed in r²SCAN+rVV10 before its lowest atoms were held. For this record DFT relaxed all but the 20 held atoms of the slab's 128 (Al₃₂F₉₆), in a periodic cell of 11.85 by 12.49 Å at 69° (1.39 nm²) that is 30 Å high.", "dft": "Plane-wave PAW DFT in our DFT code, with a cutoff of 570 eV (around which the plane waves fade out), the Γ point alone, Gaussian smearing of 0.02 eV and a dipole correction. Each gas is one molecule in a box, at the same cutoff. Structures were converged on r²SCAN+rVV10's own forces, to 0.03 eV/Å unless a doubt says otherwise, by our optimiser, in which a learned potential only chooses the next point. Each energy is then a single point with a search for lower electronic states, magnetic ones included. The values in HSE06-D3(BJ), rev-vdW-DF2, RPBE and ωB97M-V are such single points on r²SCAN+rVV10's structures, and not those methods' own minima or saddles. RPBE has no dispersion term, so can put a state that dispersion binds, as it does a large adsorbed molecule, far too high.", "search": "Each changed surface was searched with the potential PET-MAD-S 1.6, learned from r²SCAN without spin, with D3(BJ) added, in 144 to 480 relaxations from random starts, short hot dynamics, ligands placed anew and hops of anions. Only forms in which every ligand is whole and bonded to the reacting atom, and no other metal atom has moved by over 1.6 Å, were counted. Those counts include a deeper search, from new starts and with more moves of anions, for the surface without its Al atom and 3 F. The vacancy was also searched without the limit on moves. Molecules' shapes and spins were searched with the learned potential OrbMol-v2. DFT relaxed the lowest one or few of each, and its own lowest is given. A lower form may exist.", "crystal": "The bulk crystal is AlF₃ in the space group R-3c, relaxed in r²SCAN+rVV10, with a 5×5×5 mesh of k-points."}, "known_errors": ["This sort missed our check against the temperatures at which chlorosilanes and TiCl₄ begin to etch fluoride powders, which tests only an order. Over 17 cases, the energy of an atom's whole removal from one flat face in r²SCAN+rVV10 put 28 of 38 like pairs (74%) in the measured order, where the mark was 75% and chance gives 50%. Those cases rest on seven slabs, and no other ligand or sort of surface was tested.", "A search with twice the effort and another seed led DFT to a form of one of the changed surfaces over 0.1 eV lower in 11 of 46 repeated cases (by up to 1.33 eV). Those repeats were made without any deeper search. On halides, slabs with 1.5 to 2.1 times the atoms changed 12 cases' energies by 0.076 eV on average (2.1% of their mean size), and by at most 0.22. VASP, on the same structures and where it found the same total moments, changed 26 cases' energies by 0.035 eV on average (1.3% of their mean size), and by at most 0.18. A finer k-mesh changed 24 cases' energies by 0.007 eV on average (0.2% of their mean size), and by at most 0.08.", "With two or more ligands on the atom, one search alone can miss a far lower form. ", "Molecules and crystals passed our check of the changes between like cases, against measured or tabulated enthalpies, which include the vibrations that these energies lack. r²SCAN+rVV10's mean errors, with their shares of the enthalpies' mean size, were 0.17 eV (5%) for 19 sublimations of halides, 0.10 eV (9%) for 13 gaseous dimers and adducts, 0.31 eV (33%) for 9 gas reactions that each exchange two to four F for Cl (half of it from InF₃ alone) and 0.33 eV (35%) for 4 reactions that form gaseous acetylacetonates. In the first two groups its values mostly lie above the enthalpies. On r²SCAN+rVV10's structures the four shares were 4, 8, 50 and 52% in HSE06-D3(BJ); 11, 10, 39 and 46% in rev-vdW-DF2; 43, 42, 41 and 53% in RPBE; 4, 5, 35 and 24% in ωB97M-V.", "Energies are electronic ones, extrapolated to no smearing, with no zero-point, thermal or entropy terms and no spin–orbit coupling. They hold for this slab and coverage, and the slab's size wasn't varied for this case.", "These are differences between minima. No barrier was calculated, nor any decomposition of the ligands, and each gas is the one written molecule, though some would condense or form larger ones."], "values": [{"quantity": "energy to take up the last ligand from its acid", "definition": "[the starting surface] + Hhfac → [the surface with 1 hfac on its Al atom and 1 F fewer] + HF", "eV": {"r²SCAN+rVV10": -1.33, "HSE06-D3(BJ)": -1.12, "rev-vdW-DF2": -1.0, "RPBE": -0.04, "ωB97M-V": -1.32}, "agreement": "The 4 methods with dispersion agree on the sign, and span 0.33 eV, or 25% of r²SCAN+rVV10's value. RPBE, without dispersion, has the same sign as r²SCAN+rVV10."}, {"quantity": "energy for the atom to leave with its ligands", "definition": "[the surface with 1 hfac on its Al atom and 1 F fewer] → [the surface without its Al atom and 3 F] + AlF₂(hfac)", "eV": {"r²SCAN+rVV10": 4.66, "HSE06-D3(BJ)": 4.1, "rev-vdW-DF2": 3.72, "RPBE": 1.62, "ωB97M-V": 4.44}, "agreement": "The 4 methods with dispersion agree on the sign, and span 0.94 eV, or 20% of r²SCAN+rVV10's value. RPBE, without dispersion, has the same sign as r²SCAN+rVV10."}, {"quantity": "energy for the atom to leave as its plain halide", "definition": "[the starting surface] → [the surface without its Al atom and 3 F] + AlF₃", "eV": {"r²SCAN+rVV10": 4.28, "HSE06-D3(BJ)": 3.91, "rev-vdW-DF2": 3.52, "RPBE": 2.24, "ωB97M-V": 4.06}, "agreement": "The 4 methods with dispersion agree on the sign, and span 0.76 eV, or 18% of r²SCAN+rVV10's value. RPBE, without dispersion, has the same sign as r²SCAN+rVV10."}, {"quantity": "energy of the whole removal from this site", "definition": "[the starting surface] + Hhfac → [the surface without its Al atom and 3 F] + AlF₂(hfac) + HF", "eV": {"r²SCAN+rVV10": 3.33, "HSE06-D3(BJ)": 2.97, "rev-vdW-DF2": 2.72, "RPBE": 1.58, "ωB97M-V": 3.12}, "agreement": "The 4 methods with dispersion agree on the sign, and span 0.61 eV, or 18% of r²SCAN+rVV10's value. RPBE, without dispersion, has the same sign as r²SCAN+rVV10."}, {"quantity": "energy of the vacancy's healing", "definition": "[the surface without its Al atom and 3 F] → [the surface without its Al atom and 3 F, with its other metal atoms free to change sites]", "eV": {"HSE06-D3(BJ)": -0.85, "rev-vdW-DF2": -0.84, "RPBE": -0.67, "ωB97M-V": -0.92}}, {"quantity": "energy of the whole removal from the bulk crystal", "definition": "[one Al atom's share of the bulk crystal] + Hhfac → AlF₂(hfac) + HF", "eV": {"r²SCAN+rVV10": 2.48, "HSE06-D3(BJ)": 2.2, "rev-vdW-DF2": 2.03, "RPBE": 1.16, "ωB97M-V": 2.32}, "agreement": "The 4 methods with dispersion agree on the sign, and span 0.45 eV, or 18% of r²SCAN+rVV10's value. RPBE, without dispersion, has the same sign as r²SCAN+rVV10."}], "notes": ["The energies of leaving and removal are to the vacancy at the atom's own site. Adding the energy of healing gives them once its neighbours have moved."], "states": {"about": "All of these are r²SCAN+rVV10's, unless a key names another method. An atom's number is its place in the cell, and a bonded neighbour is any atom within about 1.3 times the sum of the covalent radii. A slab's gap and edges are those of the whole thin slab at its k-points, surface states and underside included, so they aren't the material's own. Where a molecule has no bound empty level, its LUMO is a state of its box. The dipole is the whole cell's, and is positive where its positive end is on top. Numbers differ from state to state. Positions are those of the reacting atom, its ligands and their bonded neighbours, or of the atoms around a vacancy, with the vacuum along +z.", "each": [{"state": "the starting surface", "formula": "Al₃₂F₉₆", "bonded_neighbours_Å": {"Al32": "F117 1.64, F90 1.76, F87 1.79, F86 1.81, F102 1.83"}, "bonds_that_tie_it_to_the_surface_Å": {"Al32": [1.76, 1.79, 1.81, 1.83]}, "bader_charges_e": {"Al32": 2.65}, "gap_eV": {"r²SCAN+rVV10": 7.12, "HSE06-D3(BJ)": 8.54}, "band_edges_from_the_vacuum_eV": {"r²SCAN+rVV10": {"highest_filled": -10.54, "lowest_empty": -3.43}, "HSE06-D3(BJ)": {"highest_filled": -11.74, "lowest_empty": -3.2}}, "dipole_e_Å": 0.0, "positions_Å": "Al32 2.21 5.83 14.37; F86 1.20 7.26 14.83; F87 0.74 5.15 13.60; F90 2.78 6.72 12.96; F102 3.07 4.34 13.75; F117 3.17 5.92 15.69"}, {"state": "the surface with 1 hfac on its Al atom and 1 F fewer", "formula": "Al₃₂C₅HO₂F₁₀₁", "bonded_neighbours_Å": {"Al32": "F87 1.81, F90 1.82, F86 1.82, F102 1.83, O128 1.84, O140 1.84"}, "bonds_that_tie_it_to_the_surface_Å": {"Al32": [1.81, 1.82, 1.82, 1.83]}, "ligands'_bonds_to_metal_atoms_Å": ["hfac: O128–Al32 1.84, F139–Al25 2.11, O140–Al32 1.84"], "rise_from_its_starting_place_Å": 0.1, "bader_charges_e": {"Al32": 2.65, "O128": -1.3, "O140": -1.31, "sum over the ligands": -0.86}, "gap_eV": {"r²SCAN+rVV10": 3.51, "HSE06-D3(BJ)": 4.38}, "band_edges_from_the_vacuum_eV": {"r²SCAN+rVV10": {"highest_filled": -8.12, "lowest_empty": -4.61}, "HSE06-D3(BJ)": {"highest_filled": -8.64, "lowest_empty": -4.26}}, "dipole_e_Å": 0.82, "positions_Å": "Al25 6.31 8.80 14.40; Al32 2.15 5.81 14.46; F86 1.22 7.32 14.86; F87 0.74 5.23 13.50; F90 2.78 6.67 12.99; F102 3.08 4.33 13.91; O128 1.49 4.94 15.95; C129 1.89 5.03 17.14; C130 1.11 4.17 18.13; F131 1.16 2.89 17.77; F132 -0.17 4.56 18.15; F133 1.60 4.28 19.37; C134 2.94 5.84 17.59; C135 3.70 6.53 16.66; C136 4.75 7.53 17.16; F137 5.46 7.09 18.18; F138 4.18 8.68 17.46; F139 5.65 7.80 16.13; O140 3.59 6.48 15.40; H141 3.17 5.91 18.64"}, {"state": "Hhfac", "formula": "C₅H₂O₂F₆", "bonded_neighbours_Å": {"H1": "O14 1.01"}, "bader_charges_e": {"H1": 0.65, "O14": -1.16}}, {"state": "HF", "formula": "HF", "bonded_neighbours_Å": {"H1": "F2 0.92"}, "bader_charges_e": {"H1": 0.72, "F2": -0.72}}, {"state": "the surface without its Al atom and 3 F", "formula": "Al₃₁F₉₃", "other_starts_relaxed_by_dft_lie_higher_by_eV": [0.06, 0.1, 0.26, 0.53], "bonded_neighbours_Å": {"F113": "Al21 1.68", "F85": "Al16 1.67", "Al21": "F113 1.68, F88 1.82, F90 1.83, F87 1.83, F101 1.85, F89 1.87", "Al30": "F112 1.61, F73 1.71, F83 1.71, F108 1.75", "Al24": "F116 1.61, F106 1.71, F98 1.71, F104 1.71"}, "gap_eV": {"r²SCAN+rVV10": 6.67, "HSE06-D3(BJ)": 8.06}, "dipole_e_Å": 0.44, "positions_Å": "Al21 15.94 7.26 12.10; Al24 15.96 2.72 14.42; Al30 12.26 8.63 14.19; F85 12.39 5.20 13.55; F113 14.55 6.82 12.94"}, {"state": "AlF₂(hfac)", "formula": "AlC₅HO₂F₈", "bonded_neighbours_Å": {"Al1": "F2 1.64, F3 1.64, O16 1.82, O4 1.82"}, "bader_charges_e": {"Al1": 2.61, "F2": -0.87, "F3": -0.87, "O4": -1.31, "O16": -1.31}, "homo_lumo_gap_eV": {"r²SCAN+rVV10": 3.55, "HSE06-D3(BJ)": 4.41}, "positions_Å": "Al1 7.11 9.56 8.10; F2 6.33 9.22 9.50; F3 6.27 9.94 6.75; O4 8.37 10.83 8.40; C5 9.63 10.67 8.32; C6 10.43 11.94 8.63; F7 11.75 11.74 8.53; F8 10.09 12.91 7.77; F9 10.16 12.36 9.87; C10 10.29 9.49 7.99; C11 9.55 8.34 7.71; C12 10.28 7.04 7.35; F13 11.60 7.19 7.33; F14 9.97 6.09 8.24; F15 9.88 6.63 6.14; O16 8.29 8.24 7.72; H17 11.36 9.47 7.94"}, {"state": "AlF₃", "formula": "AlF₃", "bonded_neighbours_Å": {"Al1": "F4 1.63, F3 1.63, F2 1.63"}, "bader_charges_e": {"Al1": 2.6, "F4": -0.87}}, {"state": "the surface without its Al atom and 3 F, with its other metal atoms free to change sites", "formula": "Al₃₁F₉₃", "other_starts_relaxed_by_dft_lie_higher_by_eV": [0.0, 0.1], "bonded_neighbours_Å": {"F88": "Al30 1.76, Al21 1.79", "F85": "Al16 1.80, Al30 1.84", "Al30": "F113 1.63, F88 1.76, F73 1.78, F85 1.84, F83 1.87", "F100": "Al24 1.64", "Al27": "F111 1.62, F108 1.68, F109 1.72, F107 1.72"}, "gap_eV": {"r²SCAN+rVV10": 6.77, "HSE06-D3(BJ)": 8.18}, "dipole_e_Å": 0.13}]}, "run_times": ["r²SCAN+rVV10 relaxation in our DFT code, with the learned potential PET-MAD choosing the steps, 10 runs (124 to 141 atoms): 43 to 155 s each on 16 vCPUs (AMD EPYC, Intel Xeon).", "r²SCAN+rVV10 single point in our DFT code, with a search for lower electronic states, 10 runs (124 to 141 atoms): 50 to 117 s each on 16 vCPUs (AMD EPYC, Intel Xeon).", "search for low forms with the learned potential PET-MAD and D3(BJ), 5 runs (124 to 141 atoms): 1,359 to 3,736 s each on 16 vCPUs (AMD EPYC, Intel Xeon).", "search for low forms with the learned potential PET-MAD and D3(BJ) (128 atoms): 2,065 s on 32 vCPUs (Intel Xeon).", "rev-vdW-DF2 single point in our DFT code, with a search for lower electronic states, 4 runs (124 to 141 atoms): 34 to 61 s each on 16 vCPUs (AMD EPYC, Intel Xeon).", "RPBE single point in our DFT code, with a search for lower electronic states, 4 runs (124 to 141 atoms): 24 to 78 s each on 16 vCPUs (AMD EPYC, Intel Xeon).", "HSE06-D3(BJ) single point in our DFT code, with a search for lower electronic states, 4 runs (124 to 141 atoms): 11 to 14 s each on one H200.", "ωB97M-V single point in our DFT code, with a search for lower electronic states, 4 runs (124 to 141 atoms): 23 to 42 s each on one H200.", "search for a molecule's low forms with the learned potential OrbMol-v2, 4 runs (2 to 17 atoms): 16 to 102 s each on 8 vCPUs (AMD EPYC).", "r²SCAN+rVV10 relaxation of a molecule in our DFT code, with the learned potential OrbMol-v2 choosing the steps, 4 runs (2 to 17 atoms): 12 to 27 s each on 16 vCPUs (AMD EPYC).", "r²SCAN+rVV10 single point of a molecule in our DFT code, with a search for lower electronic states, 2 runs (15 to 17 atoms): 29 to 34 s each on 16 vCPUs (AMD EPYC).", "rev-vdW-DF2 single point of a molecule in our DFT code, with a search for lower electronic states, 2 runs (15 to 17 atoms): 20 to 24 s each on 16 vCPUs (AMD EPYC).", "RPBE single point of a molecule in our DFT code, with a search for lower electronic states, 2 runs (15 to 17 atoms): 13 to 14 s each on 16 vCPUs (AMD EPYC).", "HSE06-D3(BJ) single point of a molecule in our DFT code, with a search for lower electronic states, 2 runs (15 to 17 atoms): 11 to 19 s each on one H200.", "ωB97M-V single point of a molecule in our DFT code, with a search for lower electronic states (15 atoms): 22 s on one H200.", "r²SCAN+rVV10 single point of a molecule in our DFT code, with a search for lower electronic states, 2 runs (2 to 4 atoms): 29 to 32 s each on 8 vCPUs (AMD EPYC).", "rev-vdW-DF2 single point of a molecule in our DFT code, with a search for lower electronic states, 2 runs (2 to 4 atoms): 18 s each on 8 vCPUs (AMD EPYC).", "RPBE single point of a molecule in our DFT code, with a search for lower electronic states, 2 runs (2 to 4 atoms): 9 to 10 s each on 8 vCPUs (AMD EPYC).", "HSE06-D3(BJ) single point of a molecule in our DFT code, with a search for lower electronic states, 2 runs (2 to 4 atoms): 19 to 20 s each on 8 vCPUs (AMD EPYC).", "ωB97M-V single point of a molecule in our DFT code, with a search for lower electronic states, 2 runs (2 to 4 atoms): 63 to 66 s each on 8 vCPUs (AMD EPYC).", "ωB97M-V single point of a molecule in our DFT code, with a search for lower electronic states (17 atoms): 25 s on one H100.", "r²SCAN+rVV10 single point of the bulk crystal in our DFT code, with a search for lower electronic states (8 atoms): 4 s on 16 vCPUs (AMD EPYC).", "rev-vdW-DF2 single point of the bulk crystal in our DFT code, with a search for lower electronic states (8 atoms): 4 s on 16 vCPUs (AMD EPYC).", "RPBE single point of the bulk crystal in our DFT code, with a search for lower electronic states (8 atoms): 3 s on 16 vCPUs (AMD EPYC).", "HSE06-D3(BJ) single point of the bulk crystal in our DFT code, with a search for lower electronic states (8 atoms): 42 s on 16 vCPUs (AMD EPYC).", "ωB97M-V single point of the bulk crystal in our DFT code, with a search for lower electronic states (8 atoms): 23 s on one H200."]}